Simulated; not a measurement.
{"formula": "In2Ga4Sn3", "space_group": "C2/m", "property": "optical response and colour of a metal", "method": {"name": "r²SCAN", "program": "dft", "known_error": "In our tests on 21 metals, its reflectance near 633 nm missed the measured one by 4 percentage points in the median, but by 19 to 28 in copper, TiN and AuAl₂, and in an earlier test by 38 in VN."}, "notes": ["The spectrum is that of independent particles, without local fields or spin–orbit coupling. The free electrons' damping isn't calculated, but taken as 0.1 eV. The transitions between bands are smeared by 0.1 eV, and their lifetimes, which would smooth peaks and dips, are left out.", "A reflectance is a flat surface's at normal incidence, and the colour is that of its mirror reflection in daylight. They and ε are means over polarisations. The film is free-standing and has that mean ε, and the sunlight is AM1.5G. The sphere is far smaller than the wavelength, and a value for a range is a mean over photon energy.", "The lowest plasmon is taken as the first energy at which ε₁ rises through zero with an ε₂ under 2, or under 5 if that zero is sharp. The strongest peak of energy loss can lie far higher. Over 8 eV ε₁ often grazes zero, so the plasmon can be many eV wide, and another zero could have counted. Its energy hasn't been tested against measurement.", "The remaining notes are on the crystal's structure and ground state.", "r²SCAN puts grey tin, the reference for Sn, about 0.1 eV per atom too far below white tin, the metal (against the real difference in Mehl et al., arXiv:2010.07168). So a metal's formation energy can be about 0.1 eV too high for each Sn atom, as our fit to measured intermetallics also finds, with a wide scatter. That changes its energy above the hull only where elemental Sn is a competing phase."], "caution": "The crystal's structure or ground state is in some doubt; see the notes after the results.", "structure": {"cell": {"a": 12.852, "b": 3.912, "c": 8.668, "beta": 78.39}, "sites": [["In", "4i", 0.3067, 0, 0.125], ["Ga", "4i", -0.0046, 0, 0.6579], ["Ga", "4i", 0.3688, 0, 0.7876], ["Sn", "2a", 0, 0, 0], ["Sn", "4i", 0.3446, 0, 0.4645]], "relaxed_in": "r²SCAN", "starting_structure": "a calculated one from the Alexandria database"}, "values": {"unscreened_plasma_energy_of_free_electrons_eV": 7.71, "least_unscreened_plasma_energy_over_polarisations_eV": 6.75, "polarisation_of_plasmon_and_onset": "in the direction in which the crystal conducts best", "lowest_plasmon_eV": 12.92, "interband_onset_eV": null, "reflectance_percent": {"450 nm": 86, "550 nm": 86, "633 nm": 85, "650 nm": 85}, "permittivity_at_633_nm": {"ε1": -39, "ε2": 25}, "interband_ε2": {"0.5 eV": 193, "0.75 eV": 100, "1 eV": 82, "1.25 eV": 54, "1.5 eV": 38, "2 eV": 23, "3 eV": 7.1, "5 eV": 2.1}, "plasmonic_quality_−ε1/ε2_at_633_nm": 1.6, "colour_CIELAB": {"L*": 94, "a*": 0, "b*": 0, "C*": 0}, "sunlight_absorbed_by_an_opaque_piece_percent": 13, "daylight_through_a_10_nm_film_percent": 12, "width_of_hyperbolic_range_eV": 0.0, "absorption_of_a_small_sphere_in_water_um2_per_um3": {"400 to 700 nm": 4.8, "700 to 1350 nm": 1.2}, "mean_interband_ε2_from_800_to_2500_nm": 83}, "ground_state": {"method": "r²SCAN", "program": "dft", "energy_above_hull_meV_per_atom": 123, "magnetic_order": "none"}, "notes_on_the_results": {"notes": ["The free electrons' plasma energy is 7.71 eV (8.7 along b, 7.6 at 6° from c and 6.8 nearly perpendicular to the bc plane). The plasmon is given for light polarised in the direction in which the crystal conducts best. With the transitions between bands, the lowest plasmon lies at 12.92 eV, where that polarisation's ε₁ rises through zero and ε₂, with the free electrons' part, is 0.18.", "For light polarised in the direction in which the crystal conducts best, the ε₂ of the transitions between bands is already over 1 at 0.3 eV, the lowest energy that is looked at, so no onset is given. A clear window, in which it stays under 1 just above the plasmon, is looked for only where the plasmon lies under 5 eV.", "At 633 nm, depending on the polarisation, the reflectance runs from 84 to 86%, a contrast of 2 points.", "The absorption of a small sphere of it in water has no strong, clear peak between 0.5 and 5 eV, but rises to 87 μm² per μm³ by 5 eV. The sphere's plasmon needs ε₁ near −3.5 and a small ε₂.", "The remaining notes are on the crystal's structure and ground state.", "The crystal's relaxation moved far from the starting structure."]}, "run_times": {"this_property": ["r²SCAN single point with independent-particle optics (9 atoms, 375 k-points, 123 bands, k·p interpolation between the k-points): 63 s on 16 vCPUs (AMD EPYC)."]}}